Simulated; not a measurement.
{"formula": "KTc2O2F9", "space_group": "P2/c", "property": "refractive index and optical absorption", "method": {"name": "r²SCAN+rVV10 by independent particles, moved to HSE06's gap, without excitons, local fields, phonons or spin–orbit coupling", "program": "dft", "known_error": "We have no test on magnets, and in our tests on 54 other crystals with direct gaps over 1.2 eV, it missed the refractive index measured below the gap by 3% on average."}, "notes": ["The onsets share the error of HSE06's gap. In our one test on a magnet of a 4d or 5d metal HSE06's gap was about 2 eV wider than the measured one, and in 44 magnetic insulators of 3d metals it missed by 0.7 eV on average.", "Coordinates of k are in the reciprocal axes of the conventional cell.", "The remaining notes are on the crystal's structure and ground state.", "Without a U, the gap in r²SCAN+rVV10 of a compound with moments on an open d shell can be several times too narrow.", "r²SCAN+rVV10 can choose the wrong magnetic order, or give one to a crystal that really has none."], "caution": "Some of these results are doubtful; see the notes after them.", "structure": {"cell": {"a": 5.414, "b": 4.926, "c": 14.651, "beta": 105.6}, "sites": [["K", "2e", 0, 0.1547, 0.25], ["Tc", "4g", 0.358, 0.2588, 0.6089], ["O", "4g", 0.2471, 0.3875, 0.5033], ["F", "2f", 0.5, 0.9017, 0.25], ["F", "4g", 0.1076, 0.3802, 0.666], ["F", "4g", 0.1875, 0.0751, 0.0942], ["F", "4g", 0.3517, 0.0758, 0.9041], ["F", "4g", 0.4275, 0.4582, 0.3344]], "relaxed_in": "r²SCAN+rVV10", "starting_structure": "a guess, made by putting other elements into another crystal's structure, and relaxing or resizing it with learned potentials"}, "values": {"refractive_index_at_long_wavelengths": 1.76, "electronic_permittivity": 3.08, "refractive_index_at_589_nm": 1.79, "refractive_index_at_589_nm_by_polarisation": {"at 9° from a": 1.73, "along b": 1.76, "nearly perpendicular to the ab plane": 1.87}, "birefringence_at_long_wavelengths": 0.131, "birefringence_at_589_nm": 0.14, "abbe_number": 28, "onset_of_direct_absorption_at_1_per_μm_eV": 3.19, "onset_above_band_gap_eV": 0.12, "onset_of_direct_absorption_at_10_per_μm_eV": 5.85, "direct_absorption_at_589_nm_per_μm": 0, "efficiency_of_an_ideal_solar_cell_0.5_μm_thick_by_direct_absorption_percent": 2.1}, "ground_state": {"method": "r²SCAN+rVV10", "program": "dft", "energy_above_hull_meV_per_atom": 0, "magnetic_order": "ferromagnetic", "kind_of_order_is_decided_in_this_method": false}, "notes_on_the_results": {"notes": ["Every transition is moved up by 1.65 eV, which makes the least direct gap 3.12 eV, as in HSE06. The band gap in HSE06 is 3.07 eV, and without phonons nothing is absorbed between the two.", "The transition across r²SCAN+rVV10's least direct gap, at a point near k = (0.39, 0.5, −0.44), is forbidden or nearly so: its Kane energy 2|p|²/m is under 0.01 eV. No transition at that point up to 3.0 eV higher has a mean Kane energy of 1 eV.", "Some polarisation reaches 1 per μm at 3.16 eV, and at 3.44 eV all of them do, a spread of 0.28 eV. The first polarisation lies along b and the last at 37° from c, 90° apart.", "Up to 10 eV, the mean ε₂, smoothed by 0.1 eV, has peaks of 0.22 at 3.4 eV and 6.1 at 6.5 eV.", "Sunlight (AM1.5G) offers 1.5 mA/cm² above the band gap of 3.07 eV, of which a film 500 nm thick on a mirror, with no reflection at its front, absorbs 0.8. With only the radiative loss of a perfect absorber with that gap, a film's efficiency would be 2.1%. That is as uncertain as the absorption near the edge.", "The shift exceeds the gap that it corrects, so the strength of the absorption near the edge is uncertain. Where that absorption is strong, the index is uncertain too, even at long wavelengths. In a magnet one shift for all transitions is crude, and those within an ion's own shell, which colour many such crystals, are missing. Local fields would lower the index and the absorption most for light polarised perpendicular to its layers. In our tests on four layered semiconductors, that index less the one within the layers was 0.2 to 0.6 too high, so a large birefringence may be half the real one, and a small one many times too small or of the wrong sign.", "The remaining notes are on the crystal's structure and ground state.", "The magnetic order is undecided, since the lowest states are too close to rank with confidence.", "The gap depends on the order: in r²SCAN+rVV10 and on the same k-points, another state, with opposed spins and no net moment, has a gap that is 0.14 eV wider."]}, "run_times": {"this_property": ["HSE06 single point with band energies (28 atoms, 18 k-points, bands at 8 k-points, spin-polarised): 64 s on 16 vCPUs (Intel Xeon).", "r²SCAN+rVV10 single point with independent-particle optics (28 atoms, 120 k-points, 60-point k-mesh for the optics, 218 bands, k·p interpolation between the k-points, spin-polarised): 1.7 min on 16 vCPUs (Intel Xeon).", "r²SCAN+rVV10 single point with independent-particle optics (28 atoms, 120 k-points, 1 k-point for the optics, 56 empty bands, spin-polarised): 1.9 min on 16 vCPUs (Intel Xeon).", "Together these used 75 vCPU-minutes."]}}